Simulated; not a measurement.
{"formula": "Sc2GeTe4", "space_group": "C2/m", "property": "doping limits", "method": {"name": "r²SCAN+rVV10 supercells of the charged native defects, at one k-point, corrected for their size, and set against HSE06's band edges", "program": "VASP 6.6.1, with our DFT code for the band edges and the permittivity, and pydefect 0.10.1 for the correction", "known_error": "Where two crystals' limits differed by 0.75 eV or more, the one with the lower value had reached the higher measured carrier density in 26 of 26 p-type pairs, mostly against three oxides, and 36 of 47 n-type ones, and in wide gaps the limits can be too hopeful by 0.7 eV or more."}, "notes": ["The limits are from vacancies of Sc, Ge and Te; interstitial Sc, Ge and Te; the antisites Te on Sc, Te on Ge, Sc on Te, Sc on Ge, Ge on Sc and Ge on Te. Net charges are in brackets, with any spin. With its electrons paired, each is taken at its usual charges, or, if it has none, at growing charges of both signs, up to one that is too great for it, and beyond 4 only as far as its ions' full charges lead. Unpaired electrons are tried where one of those states has a level for them. A listed state needn't be the defect's stable one anywhere in the gap, and at a high charge may include carriers that the host traps beside it. The supercell has 56 atoms, and its images lie 11.0 Å apart. There, at one mean-value k-point, away from Γ, VASP relaxed 61 defect structures with PBEsol, and then, with r²SCAN+rVV10, each defect's best at each charge that it held. A relaxation stops, often at its first step in the second functional, once it is predicted to gain under 4 meV more in the first or 8 meV in the second, and that gain is counted. One that runs out of steps may have up to 50 meV left. The size correction (after Kumagai and Oba) uses a static permittivity of 24 to 72 by axis.", "A limit is the Fermi level at which the first of these native defects costs nothing, and says nothing of whether a dopant dissolves or is shallow.", "The remaining notes are on the crystal's structure and ground state.", "With spin–orbit coupling a gap in r²SCAN+rVV10 is usually too narrow, so it needn't be nearer the real one than the gap without."], "caution": "Some of these results are doubtful; see the notes after them.", "values": {"host_band_gap_eV": 0.8, "p_type_limit_above_valence_band_eV": 0.26, "n_type_limit_below_conduction_band_eV": 0.53, "growth_for_these_limits": "the best for each doping"}, "structure": {"cell": {"a": 15.418, "b": 4.139, "c": 7.21, "beta": 116.27}, "sites": [["Sc", "4i", 0.2596, 0, 0.2782], ["Ge", "2a", 0, 0, 0], ["Te", "4i", 0.1211, 0, 0.4554], ["Te", "4i", 0.3653, 0, 0.0242]], "relaxed_in": "r²SCAN+rVV10", "starting_structure": "a calculated one from the Alexandria database"}, "ground_state": {"method": "r²SCAN+rVV10", "program": "our DFT code", "energy_above_hull_meV_per_atom": 52, "magnetic_order": "none"}, "notes_on_the_results": {"notes": ["Aligned by the mean electrostatic potential, HSE06's valence-band top lies 0.12 eV below r²SCAN+rVV10's, and its conduction-band bottom 0.21 eV above r²SCAN+rVV10's, whose gap is 0.47 eV with the supercell's settings. These values leave out spin–orbit coupling, which narrows the ground state's gap by 0.12 eV. The chemical potentials are bounded by the crystal's competing phases, calculated in our DFT code with r²SCAN+rVV10 at 0 K. Any lower form of its own formula is ignored. These energies put the crystal 52 meV per atom above its competing phases of other formulas, so it is taken as level with them, which narrows the chemical potentials' range or fixes them. No growth is in equilibrium with so unstable a crystal. Its own atoms' chemical potentials are on average 0.05 eV higher than those that are used, and one element's may be many times that, which could shift a limit either way.", "p-type limit: 0.26 eV, counted from the valence-band top into the gap. With the Fermi level there, Sc on Ge (+) costs nothing. By HSE06's edges that is too near the edge to tell whether p-type doping is hindered. This is with chemical potentials, counted from the elements at 0 K, of −3.60 eV for Sc, −0.14 eV for Ge and 0.00 eV for Te, in equilibrium with elemental Te, solid GeTe from Alexandria and solid Sc₂Te₃ from the Materials Project. The limit depends on how stable solid GeTe really is, for which only a predicted structure was used.", "In that growth, with the Fermi level at the valence-band top, the formation energies, in the order in which the donors would pin it, are −0.26 eV for Sc on Ge (+), 0.37 eV for interstitial Sc (3+), 0.44 eV for interstitial Ge (2+), 0.66 eV for Te on Ge (2+), 0.41 eV for Te on Sc (+), 1.66 eV for interstitial Ge (4+), 0.88 eV for interstitial Sc (2+, spin 1/2), 2.35 eV for Sc on Te (5+), 1.50 eV for interstitial Ge (3+, spin 1/2), 1.83 eV for the Te vacancy (2+), 3.66 eV for Sc on Te (4+, spin 1/2), 1.08 eV for Te on Ge (+, spin 1/2), 3.68 eV for Sc on Te (3+), 4.44 eV for Sc on Te (2+, spin 1/2) and 4.34 eV for Sc on Te (+, spin 1). Where a defect costs more at a greater charge, by these energies it never takes that charge with the Fermi level in the gap. Sc on Ge (+) has 6 Te at 2.93 Å and 2 Sc at 3.60 Å, where Ge had 6 Te at 2.99 Å and 2 Sc at 3.60 Å.", "n-type limit: 0.53 eV, counted from the conduction-band bottom into the gap. With the Fermi level there, the Ge vacancy (2−) costs nothing. This is with chemical potentials, counted from the elements at 0 K, of −3.40 eV for Sc, 0.00 eV for Ge and −0.14 eV for Te, in equilibrium with elemental Ge, solid GeTe from Alexandria and solid Sc₂Te₃ from the Materials Project.", "In that growth, with the Fermi level at the conduction-band bottom, the formation energies, in the order in which the acceptors would pin it, are −1.06 eV for the Ge vacancy (2−), −0.33 eV for Ge on Sc (−), −0.89 eV for the Sc vacancy (3−), 1.25 eV for the Te vacancy (3−, spin 1/2), 1.17 eV for Ge on Te (2−), 1.67 eV for the Te vacancy (2−, spin 1), 2.47 eV for Sc on Te (2−, spin 1/2), 3.24 eV for interstitial Te (2−), 1.85 eV for Ge on Te (−, spin 1/2), 2.21 eV for Sc on Te (−), 2.27 eV for the Te vacancy (−, spin 1/2) and 2.87 eV for interstitial Te (−, spin 1/2). Where a defect costs more at a greater charge, by these energies it never takes that charge with the Fermi level in the gap. Around the Ge vacancy (2−), its 6 nearest Te (at first 2.99 Å away) move by under 0.05 Å on average, and its 2 nearest Sc (at first 3.60 Å away) move about 0.15 Å inwards.", "Te on Sc (3+), Te on Sc (2+) and Ge on Sc (+) are left out, since each doesn't hold that charge here, and takes electrons from the valence band or from distant atoms. Te on Sc (−) and Sc on Te (3−) are left out, since each doesn't hold that charge here, and gives electrons to the conduction band or to distant atoms. Whether a defect holds a charge was tested only in PBEsol or r²SCAN, so a state that is left out might be held with the Fermi level between r²SCAN's band edge and HSE06's. A hole or an electron in a wide orbital that is made of a band's own states is taken to move with that band's edge from r²SCAN to HSE06. The formation energies above include that change, which is 0.24 eV for interstitial Ge (4+), 0.12 eV for interstitial Ge (3+, spin 1/2), 0.21 eV for Sc on Te (2+, spin 1/2), 0.21 eV for Sc on Te (4+, spin 1/2), 0.43 eV for interstitial Te (2−), 0.21 eV for interstitial Te (−, spin 1/2), 0.21 eV for Sc on Te (2−, spin 1/2) and 0.12 eV for Ge on Te (−, spin 1/2).", "The remaining notes are on the crystal's structure and ground state.", "In r²SCAN+rVV10, a gap as narrow as this crystal's is often half the real one, or less."]}, "run_times": {"this_property": ["Our DFT code, r²SCAN single point, 2 runs (7 atoms): 8 s (48 k-points) and 14 s (200 k-points) on 4 vCPUs.", "Our DFT code, r²SCAN single point with band energies, 3 runs (7 atoms, 135 k-points): from 15 s (bands at 205 k-points) to 39 s (bands at 52 k-points) on 4 vCPUs, summing to 74 s.", "Our DFT code, HSE06 single point with band energies (7 atoms, 80 k-points, bands at 5 k-points): 1.9 min on 16 vCPUs (AMD EPYC).", "Our DFT code, r²SCAN single point with band energies (7 atoms, 108 k-points, bands at 4 k-points): 11 s on 4 vCPUs (AMD EPYC).", "Our DFT code, r²SCAN DFPT Γ-point phonons, permittivity and Born charges with their ground state (7 atoms, 135 k-points, 525-point k-mesh for the density and further k-points of its own for the field's response): 1.7 min on 16 vCPUs (Intel Xeon).", "pydefect, finite-size charge corrections, 91 runs: 2 to 4 s each on 4 vCPUs (AMD EPYC), summing to 4.6 min.", "Its runs, timed or not, include those on the perfect crystal, and any on an element, but not those behind its hull of competing phases."]}}